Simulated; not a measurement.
{"series": "Reduction of Co(III) with n × peroxide, at a net charge of +3 − n, to Co(II), with no proton", "what_changes": "the number of ligands, n", "about": "These values are gathered from the members' own records, and the series may have further members that aren't given here. A pair of members is compared in the methods that have both. The methods disagree on it if two put it in opposite orders, each by more than any stated margin, and it's otherwise too close to tell if one is within that margin. Signs are counted likewise. A percentage is null where the mean size is within the margin. Agreement between methods doesn't show that they're right.", "quantities": [{"quantity": "standard potential against the hydrogen electrode, in V, with 12 outer waters", "methods_and_checks": ["Single points in def2-TZVPD and SMD water, with any CCSD(T) in a local approximation (DLPNO) and near its basis limit, on B3LYP-D4's structures and vibrations of the lowest forms that a learned potential proposed, at 25 °C. Any CCSD(T) has ωB97M-V's outer waters. All methods share their arrangements, which scatter by about 6 kJ/mol a solute, so small differences between members may be chance. Against 76 potentials that were measured, or follow from measured constants, ωB97M-V's values with 12 outer waters were 0.20 V off on average (34% of their mean size), with a mean error of +0.12. The other methods' average misses were: PBE0-D3(BJ) 0.19, r²SCAN-D4 0.31, CCSD(T) 0.08 (on 12). Between like-charged cases that differ only in the ion or the ligand, the 104 changes were off by 35% of their measured mean size, and 96% of the 83 of 0.2 V or more had the right sign. Within one oxidation state, the 46 changes were off by 14% of their measured mean size, and 100% of the 35 of 0.2 V or more had the right sign. The check of ωB97M-V, whose marks were 0.3 V, 50% and 85%, was passed."], "members": [{"member": "n = 1", "note": "[Co(HO₂)(H₂O)₅]²⁺ + e⁻ ⇌ [Co(HO₂)(H₂O)₅]⁺. For a cluster of [Co(HO₂)(H₂O)₅]²⁺: Its HO₂ has a spin population of 1.0 in ωB97M-V, and so is largely a radical. The centre's oxidation state is only formal. Its record lists a doubt.", "ωB97M-V": 1.13, "PBE0-D3(BJ)": 1.09, "r²SCAN-D4": 1.11}, {"member": "n = 2", "note": "[Co(H₂O₂)(O₂)(H₂O)₄]⁺ + e⁻ ⇌ [Co(HO₂)₂(H₂O)₃] + H₂O. For a cluster of [Co(H₂O₂)(O₂)(H₂O)₄]⁺: Its O₂ has a spin population of 1.1 in ωB97M-V, and so is largely a radical. The centre's oxidation state is only formal. Its record lists a doubt.", "ωB97M-V": 0.52, "PBE0-D3(BJ)": 0.59, "r²SCAN-D4": 0.61}, {"member": "n = 3", "note": "[Co(HO₂)(H₂O₂)(O₂)(H₂O)₃] + e⁻ ⇌ [Co(HO₂)₃(H₂O)₃]⁻. For a cluster of [Co(HO₂)(H₂O₂)(O₂)(H₂O)₃]: Its O₂ has a spin population of 1.0 in ωB97M-V, and so is largely a radical. The centre's oxidation state is only formal. Its record lists a doubt.", "ωB97M-V": 0.74, "PBE0-D3(BJ)": 0.71, "r²SCAN-D4": 0.77}], "agreement": {"margin": 0.05, "all methods": {"on_each_member's_sign": {"agree": 3, "disagree": 0}, "on_each_pair's_order": {"agree": 3, "disagree": 0}}, "PBE0-D3(BJ) against ωB97M-V": {"on_each_member's_sign": {"agree": 3, "disagree": 0}, "on_each_pair's_order": {"agree": 3, "disagree": 0}, "mean_difference": 0.0, "mean_absolute_difference_as_percent_of_the_mean_size": 5.9, "mean_absolute_difference_in_changes_between_members_as_percent_of_their_mean_size": 18.0}, "r²SCAN-D4 against ωB97M-V": {"on_each_member's_sign": {"agree": 3, "disagree": 0}, "on_each_pair's_order": {"agree": 3, "disagree": 0}, "mean_difference": 0.0333, "mean_absolute_difference_as_percent_of_the_mean_size": 5.9, "mean_absolute_difference_in_changes_between_members_as_percent_of_their_mean_size": 18.0}}}, {"quantity": "standard potential against the hydrogen electrode, in V, with no outer waters", "methods_and_checks": ["Single points in def2-TZVPD and SMD water, with any CCSD(T) in a local approximation (DLPNO) and near its basis limit, on B3LYP-D4's structures and vibrations of the lowest forms that a learned potential proposed, at 25 °C. Each species' form was chosen by ωB97M-V, allowing for outer waters, and so needn't be its lowest without them, or in another method. Against 76 potentials that were measured, or follow from measured constants, ωB97M-V's values with no outer waters were 0.47 V off on average (83% of their mean size), with a mean error of +0.43. The other methods' average misses were: PBE0-D3(BJ) 0.36, r²SCAN-D4 0.27, LC-ωPBE-D3(BJ) 0.44, CCSD(T) 0.29 (on 12). Between like-charged cases that differ only in the ion or the ligand, the 104 changes were off by 29% of their measured mean size, and 99% of the 83 of 0.2 V or more had the right sign. Within one oxidation state, the 46 changes were off by 18% of their measured mean size, and 100% of the 35 of 0.2 V or more had the right sign. The check of ωB97M-V, whose marks were 0.3 V, 50% and 85%, was missed."], "members": [{"member": "n = 1", "note": "[Co(HO₂)(H₂O)₅]²⁺ + e⁻ ⇌ [Co(HO₂)(H₂O)₅]⁺. For [Co(HO₂)(H₂O)₅]²⁺: Its HO₂ has a spin population of 1.0 in ωB97M-V, and so is largely a radical. The centre's oxidation state is only formal. Its record lists a doubt.", "ωB97M-V": 1.18, "PBE0-D3(BJ)": 0.92, "r²SCAN-D4": 0.97, "LC-ωPBE-D3(BJ)": 0.92}, {"member": "n = 2", "note": "[Co(H₂O₂)(O₂)(H₂O)₄]⁺ + e⁻ ⇌ [Co(HO₂)₂(H₂O)₃] + H₂O. For [Co(H₂O₂)(O₂)(H₂O)₄]⁺: Its O₂ has a spin population of 1.1 in ωB97M-V, and so is largely a radical. The centre's oxidation state is only formal. Its record lists a doubt.", "ωB97M-V": 0.57, "PBE0-D3(BJ)": 0.39, "r²SCAN-D4": 0.5, "LC-ωPBE-D3(BJ)": 0.4}, {"member": "n = 3", "note": "[Co(HO₂)(H₂O₂)(O₂)(H₂O)₃] + e⁻ ⇌ [Co(HO₂)₃(H₂O)₃]⁻. For [Co(HO₂)(H₂O₂)(O₂)(H₂O)₃]: Its O₂ has a spin population of 1.1 in ωB97M-V, and so is largely a radical. The centre's oxidation state is only formal. Its record lists a doubt.", "ωB97M-V": 0.31, "PBE0-D3(BJ)": 0.01, "r²SCAN-D4": 0.09, "LC-ωPBE-D3(BJ)": 0.01}], "agreement": {"margin": 0.05, "all methods": {"on_each_member's_sign": {"agree": 2, "disagree": 0, "too_close_to_tell": 1}, "on_each_pair's_order": {"agree": 3, "disagree": 0}}, "PBE0-D3(BJ) against ωB97M-V": {"on_each_member's_sign": {"agree": 2, "disagree": 0, "too_close_to_tell": 1}, "on_each_pair's_order": {"agree": 3, "disagree": 0}, "mean_difference": -0.247, "mean_absolute_difference_as_percent_of_the_mean_size": 35.9, "mean_absolute_difference_in_changes_between_members_as_percent_of_their_mean_size": 13.8}, "r²SCAN-D4 against ωB97M-V": {"on_each_member's_sign": {"agree": 3, "disagree": 0}, "on_each_pair's_order": {"agree": 3, "disagree": 0}, "mean_difference": -0.167, "mean_absolute_difference_as_percent_of_the_mean_size": 24.3, "mean_absolute_difference_in_changes_between_members_as_percent_of_their_mean_size": 17.2}, "LC-ωPBE-D3(BJ) against ωB97M-V": {"on_each_member's_sign": {"agree": 2, "disagree": 0, "too_close_to_tell": 1}, "on_each_pair's_order": {"agree": 3, "disagree": 0}, "mean_difference": -0.243, "mean_absolute_difference_as_percent_of_the_mean_size": 35.4, "mean_absolute_difference_in_changes_between_members_as_percent_of_their_mean_size": 14.9}}}]}